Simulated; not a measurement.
{"formula": "PdCl2", "space_group": "Pnnm", "property": "spin–orbit splittings at the band edges", "method": {"name": "r²SCAN with spin–orbit coupling", "program": "dft", "known_error": "In our tests on 11 semiconductors with no atom heavier than tellurium, r²SCAN's split-off energies were typically 5% under the measured ones (in Carrier and Wei, arXiv:cond-mat/0403409), while its gaps are usually too narrow, and its spin splittings have had only one test against measurement (Sakano et al., arXiv:1205.3005)."}, "notes": ["The bands, and so the gap, were made self-consistent with spin–orbit coupling, with no atom moved.", "The crystal has an inversion, which with time reversal keeps every level twofold, so no band's spins are split.", "Coordinates of k are in the reciprocal axes of the conventional cell.", "The remaining notes are on the crystal's structure and ground state.", "A real form can lie above another if it is made at high pressure or temperature. DFT can also misrank two forms, as r²SCAN puts rutile above anatase, and hcp Co above bcc."], "caution": "The crystal's structure or ground state is in some doubt; see the notes after the results.", "structure": {"cell": {"a": 3.676, "b": 10.851, "c": 3.374}, "sites": [["Pd", "2a", 0, 0, 0], ["Cl", "4g", 0.3323, 0.3654, 0]], "relaxed_in": "r²SCAN+rVV10", "starting_structure": "a calculated one from the Materials Project"}, "values": {"r²SCAN_gap_without_the_coupling_eV": 0.99, "r²SCAN_gap_with_the_coupling_eV": 0.98, "valence_top_at": "Γ", "conduction_bottom_at": "near k = (0, 0, 0.26)", "valence_spin_splitting_meV": 0, "valence_spin_splitting_coefficient_α_eV_Å": 0, "conduction_spin_splitting_meV": 0, "conduction_spin_splitting_coefficient_α_eV_Å": 0}, "ground_state": {"method": "r²SCAN+rVV10", "program": "dft", "energy_above_hull_meV_per_atom": 36, "magnetic_order": "none"}, "notes_on_the_results": {"notes": ["Without the coupling, neither edge is a threefold level that lies clear of the other bands, so no split-off energy is given.", "The remaining notes are on the crystal's structure and ground state.", "The crystal's relaxation began in space group P2/m with 6 atoms in the primitive cell, and ended within 0.03 Å of the higher symmetry of space group Pnnm.", "The crystal lies 36 meV per atom above another structure of this formula, one from the Materials Project in space group P2_1/c.", "In our tests on compounds of Rh, Ir, Pd, Pt or Au with oxygen or a halogen, so narrow a gap in r²SCAN+rVV10 was typically 45 to 65% narrower than HSE06's, which may itself be too wide."]}, "run_times": {"this_property": ["r²SCAN single point, 2 runs (6 atoms): 7 s (72 k-points) and 21 s (300 k-points) on 4 vCPUs (Intel Xeon).", "r²SCAN single point with band energies, 3 runs (6 atoms, 72 k-points): from 7 s (bands at 15 k-points) to 19 s (bands at 111 k-points) on 4 vCPUs (Intel Xeon), summing to 34 s.", "r²SCAN+SOC single point with band energies (6 atoms, 72 k-points, with a search for the band edges over many further k-points): 8 s on 16 vCPUs (AMD EPYC).", "Together these used 6.3 vCPU-minutes."]}}